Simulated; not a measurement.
{"formula": "Pd(NO3)2", "space_group": "P2_1/c", "property": "point defect", "of": {"defect": "interstitial Pd"}, "method": {"name": "r²SCAN+rVV10 supercell at one k-point, searched from several starting structures in PBEsol, corrected for its size, and set against HSE06's band edges", "program": "VASP 6.6.1, with our DFT code for the band edges and the permittivity, and pydefect 0.10.1 for the correction", "known_error": "This sort of defect wasn't checked systematically, but donors' levels deeper than 0.1 eV were 0.4 eV from measured ones on average, and anion vacancies' 0.6 eV; formation energies were 0.5 eV off for Schottky and Frenkel pairs, nearly all in halides, and a like calculation of neutral oxygen vacancies was 0.8 eV off."}, "notes": ["Charges from +4 to −2 were calculated, in a supercell of 72 atoms whose images lie 10.1 Å apart. There, at one mean-value k-point, away from Γ, VASP relaxed 14 defect structures with PBEsol, and then, with r²SCAN+rVV10, the best at each charge that the defect held. A relaxation stops, often at its first step in the second functional, once it is predicted to gain under 4 meV more in the first or 8 meV in the second, and that gain is counted. One that runs out of steps may have up to 50 meV left. The size correction (after Kumagai and Oba) uses a static permittivity of 3.7 to 6.5 by axis.", "Each charge's spin was chosen at a k-point that splits degenerate levels, and in PBEsol unless another came close there, so a higher one may be the true one. Only its likeliest places were calculated, so a lower one may have been missed. Only the nearest neighbours are listed, so longer bonds may be left out.", "The remaining notes are on the crystal's structure and ground state.", "In our tests on compounds of Rh, Ir, Pd, Pt or Au with oxygen or a halogen, the gap in r²SCAN+rVV10 was typically 30 to 50% narrower than HSE06's, which may itself be too wide."], "caution": "Some of these results are doubtful; see the notes after them.", "values": {"stable_charges": null, "transition_levels": null, "formation_energy_with_fermi_level_at_valence_band_top_eV": null, "formation_energy_with_fermi_level_in_mid_gap_eV": null}, "structure": {"cell": {"a": 4.61, "b": 5.93, "c": 8.138, "beta": 108.53}, "sites": [["Pd", "2a", 0, 0, 0], ["N", "4e", 0.2939, 0.1848, 0.328], ["O", "4e", 0.031, 0.1935, 0.2099], ["O", "4e", 0.3315, 0.1919, 0.9614], ["O", "4e", 0.5015, 0.0684, 0.3171]], "relaxed_in": "r²SCAN+rVV10", "starting_structure": "a calculated one from the Materials Project"}, "ground_state": {"method": "r²SCAN+rVV10", "program": "our DFT code", "energy_above_hull_meV_per_atom": 0, "magnetic_order": "none"}, "notes_on_the_results": {"notes": ["The band edges are HSE06's, by our DFT code, 3.5 eV apart. Aligned by the mean electrostatic potential, HSE06's valence-band top lies 0.97 eV below r²SCAN+rVV10's, and its conduction-band bottom 0.77 eV above r²SCAN+rVV10's, whose gap is 1.79 eV with the supercell's settings. Unless it is said below, a deep level stays put while those edges move, so its depth changes by that edge's shift.", "The defect's levels aren't settled, since at a charge of −2 a run didn't finish or didn't settle.", "The study goes on without counting those runs of the defect, so none of the numbers below is settled. That leaves no calculated state at a charge of −2, though one there may be stable. It may lie far lower, so any formation energy below may be far too high, and any charge beyond those that were calculated is a guess. As the Fermi level rises through the gap, the defect's charge goes from +1 to 0, then −1. (+1/0) lies 1.63 eV above the valence-band top and 1.91 eV below the conduction-band bottom. (0/−1) lies 2.65 eV above the valence-band top and 0.89 eV below the conduction-band bottom.", "At a charge of +1, with one unpaired electron and 82% of the atoms' spin on one Pd, it has 4 O at 2.23 to 2.37 Å and 2 N at 2.71 Å. At a charge of 0, it has 1 N at 1.98 Å and 1 O at 2.25 Å. At a charge of −1, with one unpaired electron and 74% of the atoms' spin on one Pd, it has 1 N at 1.95 Å, 3 O at 2.14 to 2.21 Å and 1 Pd at 2.72 Å, and one O atom has moved 0.8 Å away from it.", "Formation energy, not settled: 3.95 eV with the Fermi level in mid-gap (2.32 eV at the valence-band top and 3.06 eV at the conduction-band bottom), with a chemical potential, counted from the element at 0 K, of −1.52 eV for Pd, in equilibrium with solid PdO₂ (structure by analogy). By these energies the crystal can't form from N₂ and O₂ at 1000 K and 1 bar (−1.03 eV for N and −1.10 eV for O), so the growth that needs the least of those gases is taken, whether or not it is the best.", "At a charge of +1 the defect can capture an electron from the conduction-band bottom, which frees 1.91 eV. Its luminescence isn't settled, since its levels aren't, so these numbers are only for information. The atoms then move, by 6.2 amu^½ Å in mass-weighted distance, and give 0.73 eV to phonons, so the emission peaks at 1.18 eV. Of that relaxation, 0.10 eV is the correction for the cell's size, mostly for the ions' polarisation beyond it. The motion and its forces are only those within the cell. By the forces that set off that motion, the phonons' mean energy is 41 meV, and so the Huang–Rhys factor is 18. That makes the band 0.41 eV wide at half its height in the cold, and 0.50 eV at 300 K. The two states' parabolas cross 0.47 eV up, which is the classical barrier to capture without light. Any error in HSE06's gap passes into these energies.", "At a charge of +2 and −2 at least one starting structure didn't settle, or rearranged the whole cell, and is left out. Where Pd has a partly filled d or f shell, its levels are less sure, since r²SCAN misplaces such a shell."]}, "run_times": {"this_property": ["Our DFT code, r²SCAN single point (18 atoms, 54 k-points): 7 s on 4 vCPUs (AMD EPYC).", "Our DFT code, r²SCAN single point (18 atoms, 200 k-points): 8 s on 16 vCPUs (AMD EPYC).", "Our DFT code, r²SCAN single point with band energies (18 atoms, 54 k-points, bands at 101 k-points): 7 s on 16 vCPUs (AMD EPYC).", "Our DFT code, r²SCAN single point with band energies, 2 runs (18 atoms): 6 s (54 k-points, bands at 11 k-points) and 11 s (96 k-points, bands at 4 k-points) on 4 vCPUs (AMD EPYC).", "Our DFT code, HSE06 single point with band energies (18 atoms, 54 k-points, bands at 1 k-point): 55 s on 16 vCPUs (AMD EPYC).", "Our DFT code, r²SCAN DFPT Γ-point phonons, permittivity and Born charges with their ground state (18 atoms, 72 k-points, further k-points of its own for the field's response): 49 s on 16 vCPUs (AMD EPYC).", "pydefect, finite-size charge corrections, 14 runs: 2 to 3 s each on 4 vCPUs (AMD EPYC), summing to 34 s.", "Its runs, timed or not, include those on the perfect crystal, and any on an element, but not those behind its hull of competing phases."]}}